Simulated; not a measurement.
{"series": "A metal's adatom takes a ligand from the terrace and desorbs (the metal and its face: Mo on Mo(110); the element that it takes: Cl; its other ligands, which are O atoms: 0; the atoms of that element on the cell's terrace: 6)", "what_changes": "the atoms of that element that it already has", "about": "These values are gathered from the members' own records, and the series may have further members that aren't given here. A pair of members is compared in the methods that have both. The methods disagree on it if two put it in opposite orders, each by more than any stated margin, and it's otherwise too close to tell if one is within that margin. Signs are counted likewise. A percentage is null where the mean size is within the margin. Agreement between methods doesn't show that they're right.", "quantities": [{"quantity": "the barrier to the ligand's uptake, from the lowest earlier minimum, in eV", "methods_and_checks": ["Plane-wave PAW DFT on slabs in the DFT code, with no zero-point terms. A learned potential proposed the structures, r²SCAN+rVV10 converged them, and any other method is a single point on those. This sort of step hasn't been checked against measurements. In a related check of 14 measured bonds of H, O, Cl and I atoms to metals, r²SCAN+rVV10 overbound by a mean 12% (28% in the four with a halogen), where RPBE erred by 5%. RPBE has no dispersion term, so can put a state that dispersion binds, as it does a large adsorbed molecule, far too high. The methods' agreement is therefore also counted without it. Each member's path starts from just one arrangement. So a difference of several tenths of an eV, or as much as a barrier itself, may only reflect the side from which the ligand comes, or a missed path."], "members": [{"member": "2", "note": "Its own record lists a doubt. Its saddle is very loose, or another motion's. It counts from a form of the surface 0.13 eV below the prepared one.", "r²SCAN+rVV10": 0.43, "rev-vdW-DF2": 0.43, "RPBE": 0.4}, {"member": "3", "note": "Its own record lists a doubt. Its path ends 0.46 eV above the lowest adsorbed product found.", "r²SCAN+rVV10": 0.23, "rev-vdW-DF2": 0.17, "RPBE": 0.26}, {"member": "4", "note": "Its own record lists a doubt. It counts from a form of the surface 0.41 eV below the prepared one. Its path ends 0.55 eV above the lowest adsorbed product found.", "r²SCAN+rVV10": 0.87, "rev-vdW-DF2": 0.74, "RPBE": 0.87}], "agreement": {"margin": 0.03, "all methods but RPBE": {"on_each_member's_sign": {"agree": 3, "disagree": 0}, "on_each_pair's_order": {"agree": 3, "disagree": 0}}, "all methods": {"on_each_member's_sign": {"agree": 3, "disagree": 0}, "on_each_pair's_order": {"agree": 3, "disagree": 0}}, "rev-vdW-DF2 against r²SCAN+rVV10": {"on_each_member's_sign": {"agree": 3, "disagree": 0}, "on_each_pair's_order": {"agree": 3, "disagree": 0}, "mean_difference": -0.0633, "mean_absolute_difference_as_percent_of_the_mean_size": 12.4, "mean_absolute_difference_in_changes_between_members_as_percent_of_their_mean_size": 20.3}, "RPBE against r²SCAN+rVV10": {"on_each_member's_sign": {"agree": 3, "disagree": 0}, "on_each_pair's_order": {"agree": 3, "disagree": 0}, "mean_difference": 0.0, "mean_absolute_difference_as_percent_of_the_mean_size": 3.9, "mean_absolute_difference_in_changes_between_members_as_percent_of_their_mean_size": 9.4}}}, {"quantity": "the reaction energy of the ligand's uptake, to the lowest adsorbed product found, in eV", "methods_and_checks": ["Plane-wave PAW DFT on slabs in the DFT code, with no zero-point terms. A learned potential proposed the structures, r²SCAN+rVV10 converged them, and any other method is a single point on those. This sort of step hasn't been checked against measurements. In a related check of 14 measured bonds of H, O, Cl and I atoms to metals, r²SCAN+rVV10 overbound by a mean 12% (28% in the four with a halogen), where RPBE erred by 5%. RPBE has no dispersion term, so can put a state that dispersion binds, as it does a large adsorbed molecule, far too high. The methods' agreement is therefore also counted without it."], "members": [{"member": "2", "note": "Its own record lists a doubt. It counts from a form of the surface 0.13 eV below the prepared one.", "r²SCAN+rVV10": 0.37, "rev-vdW-DF2": 0.41, "RPBE": 0.4}, {"member": "3", "note": "Its own record lists a doubt.", "r²SCAN+rVV10": -0.77, "rev-vdW-DF2": -0.6, "RPBE": -0.8}, {"member": "4", "note": "Its own record lists a doubt. It counts from a form of the surface 0.41 eV below the prepared one.", "r²SCAN+rVV10": 0.23, "rev-vdW-DF2": 0.13, "RPBE": -0.26}], "agreement": {"margin": 0.03, "all methods but RPBE": {"on_each_member's_sign": {"agree": 3, "disagree": 0}, "on_each_pair's_order": {"agree": 3, "disagree": 0}}, "all methods": {"on_each_member's_sign": {"agree": 2, "disagree": 1}, "on_each_pair's_order": {"agree": 3, "disagree": 0}}, "rev-vdW-DF2 against r²SCAN+rVV10": {"on_each_member's_sign": {"agree": 3, "disagree": 0}, "on_each_pair's_order": {"agree": 3, "disagree": 0}, "mean_difference": 0.0367, "mean_absolute_difference_as_percent_of_the_mean_size": 22.6, "mean_absolute_difference_in_changes_between_members_as_percent_of_their_mean_size": 23.7}, "RPBE against r²SCAN+rVV10": {"on_each_member's_sign": {"agree": 2, "disagree": 1}, "on_each_pair's_order": {"agree": 3, "disagree": 0}, "mean_difference": -0.163, "mean_absolute_difference_as_percent_of_the_mean_size": 40.1, "mean_absolute_difference_in_changes_between_members_as_percent_of_their_mean_size": 45.6}}}, {"quantity": "the desorption energy of the lowest adsorbed product found, in eV", "methods_and_checks": ["Plane-wave PAW DFT on slabs in the DFT code, with no zero-point terms. A learned potential proposed the structures, r²SCAN+rVV10 converged them, and any other method is a single point on those. This sort of step hasn't been checked against measurements. In a related check of 14 measured bonds of H, O, Cl and I atoms to metals, r²SCAN+rVV10 overbound by a mean 12% (28% in the four with a halogen), where RPBE erred by 5%. RPBE has no dispersion term, so can put a state that dispersion binds, as it does a large adsorbed molecule, far too high. The methods' agreement is therefore also counted without it."], "members": [{"member": "2", "note": "Its own record lists a doubt.", "r²SCAN+rVV10": 4.87, "rev-vdW-DF2": 4.81, "RPBE": 2.66}, {"member": "3", "note": "Its own record lists a doubt.", "r²SCAN+rVV10": 5.49, "rev-vdW-DF2": 5.21, "RPBE": 2.9}, {"member": "4", "note": "Its own record lists a doubt.", "r²SCAN+rVV10": 6.55, "rev-vdW-DF2": 5.94, "RPBE": 3.61}], "agreement": {"margin": 0.03, "all methods but RPBE": {"on_each_member's_sign": {"agree": 3, "disagree": 0}, "on_each_pair's_order": {"agree": 3, "disagree": 0}}, "all methods": {"on_each_member's_sign": {"agree": 3, "disagree": 0}, "on_each_pair's_order": {"agree": 3, "disagree": 0}}, "rev-vdW-DF2 against r²SCAN+rVV10": {"on_each_member's_sign": {"agree": 3, "disagree": 0}, "on_each_pair's_order": {"agree": 3, "disagree": 0}, "mean_difference": -0.317, "mean_absolute_difference_as_percent_of_the_mean_size": 5.6, "mean_absolute_difference_in_changes_between_members_as_percent_of_their_mean_size": 32.7}, "RPBE against r²SCAN+rVV10": {"on_each_member's_sign": {"agree": 3, "disagree": 0}, "on_each_pair's_order": {"agree": 3, "disagree": 0}, "mean_difference": -2.58, "mean_absolute_difference_as_percent_of_the_mean_size": 45.8, "mean_absolute_difference_in_changes_between_members_as_percent_of_their_mean_size": 43.5}}}, {"quantity": "the reaction energy, to the product in the gas, in eV", "methods_and_checks": ["Plane-wave PAW DFT on slabs in the DFT code, with no zero-point terms. A learned potential proposed the structures, r²SCAN+rVV10 converged them, and any other method is a single point on those. This sort of step hasn't been checked against measurements. In a related check of 14 measured bonds of H, O, Cl and I atoms to metals, r²SCAN+rVV10 overbound by a mean 12% (28% in the four with a halogen), where RPBE erred by 5%. RPBE has no dispersion term, so can put a state that dispersion binds, as it does a large adsorbed molecule, far too high. The methods' agreement is therefore also counted without it."], "members": [{"member": "2", "note": "Its own record lists a doubt. It counts from a form of the surface 0.13 eV below the prepared one.", "r²SCAN+rVV10": 5.24, "rev-vdW-DF2": 5.22, "RPBE": 3.07}, {"member": "3", "note": "Its own record lists a doubt.", "r²SCAN+rVV10": 4.71, "rev-vdW-DF2": 4.61, "RPBE": 2.1}, {"member": "4", "note": "Its own record lists a doubt. It counts from a form of the surface 0.41 eV below the prepared one.", "r²SCAN+rVV10": 6.78, "rev-vdW-DF2": 6.07, "RPBE": 3.35}], "agreement": {"margin": 0.03, "all methods but RPBE": {"on_each_member's_sign": {"agree": 3, "disagree": 0}, "on_each_pair's_order": {"agree": 3, "disagree": 0}}, "all methods": {"on_each_member's_sign": {"agree": 3, "disagree": 0}, "on_each_pair's_order": {"agree": 3, "disagree": 0}}, "rev-vdW-DF2 against r²SCAN+rVV10": {"on_each_member's_sign": {"agree": 3, "disagree": 0}, "on_each_pair's_order": {"agree": 3, "disagree": 0}, "mean_difference": -0.277, "mean_absolute_difference_as_percent_of_the_mean_size": 5.0, "mean_absolute_difference_in_changes_between_members_as_percent_of_their_mean_size": 33.3}, "RPBE against r²SCAN+rVV10": {"on_each_member's_sign": {"agree": 3, "disagree": 0}, "on_each_pair's_order": {"agree": 3, "disagree": 0}, "mean_difference": -2.74, "mean_absolute_difference_as_percent_of_the_mean_size": 49.1, "mean_absolute_difference_in_changes_between_members_as_percent_of_their_mean_size": 60.9}}}]}